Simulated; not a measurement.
{"material": "amorphous Ti₀.₆Si₀.₄O₁.₄₅N₀.₃₆ on GaN", "family": "amorphous insulators on GaN and silicon carbide", "design": {"channel": "GaN", "host": "Ti", "guest": "Si", "share": 0.4, "nitrogen": 0.2}, "what": "one periodic stack of amorphous Ti₀.₆Si₀.₄O₁.₄₅N₀.₃₆ and GaN(0001), with two interfaces", "formula": "Ga120Ti24H18N136O65Si16", "method": "Quenched from the melt with the learned potential PET-MAD, and partly relaxed in r²SCAN with the channel's inner planes held. The barriers use this stack's line-up, HSE06 edges for the channel, and dielectric-dependent PBE0 edges for the vibrating glass. The channel is two mirrored halves, whose backs are capped with hydrogen and face each other across a gap.", "check_against_measurements": {"summary": "Barriers for holes were compared with 18 photoemission values from three groups, mostly of simple oxides on GaN. A change of insulator within one group's values was 0.63 eV off, against 1.03 eV for predicting no change, but among the metal oxides alone it was hardly better than predicting no change. Barriers for electrons failed the same check (1.6 eV off, no better than no change), and oxynitrides, the interface's own dipole and the other properties are unchecked.", "properties": {"barrier for holes": {"bar": "missed, with an error in a change of 0.63 eV, where 0.5 was allowed and predicting no change gives 1.03", "least_change_taken_as_resolved": "0.65 eV"}}, "failed": {"barrier for electrons": "an error in a change of 1.63 eV, against a bar of 0.50 and 1.60 for predicting no change"}}, "known_limit": "Against 12 measured cases on GaN and SiC, ten of this method's conduction edges were within about 0.8 eV, as often high as low. MgO's was about 3 eV too low, and that of an oxide of Al and Ti 1.5 eV too high. So a change in the barrier for electrons between insulators was no better than predicting none.", "caveats": ["By our own rule, a cell is partly crystallised if its cations' strongest Bragg peak is over half a perfect crystal's. Glassy ones have 0.15 to 0.4 of it, and some lie between.", "The hybrid's gaps of these glasses can miss those of real films by about 2 eV either way. Silica's is 9.9 eV against a measured 8.9 (Afanas'ev and Stesmans, 2000), and MgO's barriers on GaN are 2.3 eV for holes and 0.1 for electrons, against a measured 1.2 and 2.8 (Supardan and colleagues, 2019)."], "against_photoemission": "This very pair wasn't compared. In the check's TiO₂ on GaN, the insulator's conduction edge over the channel's valence edge is 0.53 eV above one group's measured value, and the barrier for holes is 0.34 eV above one group's measured value. Nitrogen moves the valence edge, and this design may miss by another amount.", "quench_ps": 13.8, "partly_crystallised": false, "strongest_bragg_peak_of_the_cations": 0.175, "barriers_ev": {"electrons": 0.998, "holes": 0.569}, "r2scan_gap_at_one_k_point_ev": 1.392, "largest_force_left_ev_angstrom": 0.554, "structure_from_learned_potential": {"lattice_angstrom": [[9.567, 5.524, 0.0], [-9.567, 5.524, 0.0], [0.0, 0.0, 46.635]], "sites_fractional": [["Ga", 0.0024, 0.5047, 0.6008], ["Ga", 0.1742, 0.8394, 0.6005], ["Ga", 0.0036, 0.0038, 0.6012], ["Ga", 0.1621, 0.3319, 0.5979], ["Ga", 0.3482, 0.6607, 0.6032], ["Ga", 0.3333, 0.1761, 0.6015], ["Ga", 0.4937, 0.5089, 0.6033], ["Ga", 0.6662, 0.8354, 0.6049], ["Ga", 0.5015, 0.006, 0.599], ["Ga", 0.67, 0.3483, 0.6016], ["Ga", 0.8459, 0.6796, 0.6025], ["Ga", 0.8325, 0.1713, 0.6007], ["N", 0.178, 0.6684, 0.5903], ["N", 0.3376, 0.0103, 0.5875], ["N", 0.165, 0.1686, 0.5858], ["N", 0.3268, 0.4936, 0.5853], ["N", 0.5026, 0.8354, 0.5884], ["N", 0.5015, 0.3443, 0.5887], ["N", 0.6714, 0.6721, 0.5902], ["N", 0.8318, 0.0018, 0.5894], ["N", 0.6696, 0.1785, 0.5879], ["N", 0.8408, 0.5105, 0.5875], ["N", 0.0066, 0.8399, 0.5863], ["N", 0.9969, 0.3358, 0.587], ["Ga", 0.169, 0.6668, 0.5468], ["Ga", 0.3334, 0.0017, 0.5457], ["Ga", 0.1664, 0.1662, 0.545], ["Ga", 0.333, 0.4994, 0.5447], ["Ga", 0.5006, 0.8327, 0.5463], ["Ga", 0.4999, 0.3352, 0.5466], ["Ga", 0.6676, 0.6675, 0.5472], ["Ga", 0.8329, 0.9993, 0.5467], ["Ga", 0.6675, 0.169, 0.5458], ["Ga", 0.8342, 0.5017, 0.5459], ["Ga", 0.0003, 0.8338, 0.5455], ["Ga", 0.9994, 0.3335, 0.5453], ["N", 0.0, 0.5, 0.5322], ["N", 0.1667, 0.8333, 0.5322], ["N", 0.0, 0.0, 0.5322], ["N", 0.1667, 0.3333, 0.5322], ["N", 0.3333, 0.6667, 0.5322], ["N", 0.3333, 0.1667, 0.5322], ["N", 0.5, 0.5, 0.5322], ["N", 0.6667, 0.8333, 0.5322], ["N", 0.5, 0.0, 0.5322], ["N", 0.6667, 0.3333, 0.5322], ["N", 0.8333, 0.6667, 0.5322], ["N", 0.8333, 0.1667, 0.5322], ["Ga", 0.0, 0.5, 0.4903], ["Ga", 0.1667, 0.8333, 0.4903], ["Ga", 0.0, 0.0, 0.4903], ["Ga", 0.1667, 0.3333, 0.4903], ["Ga", 0.3333, 0.6667, 0.4903], ["Ga", 0.3333, 0.1667, 0.4903], ["Ga", 0.5, 0.5, 0.4903], ["Ga", 0.6667, 0.8333, 0.4903], ["Ga", 0.5, 0.0, 0.4903], ["Ga", 0.6667, 0.3333, 0.4903], ["Ga", 0.8333, 0.6667, 0.4903], ["Ga", 0.8333, 0.1667, 0.4903], ["N", 0.1667, 0.6667, 0.4765], ["N", 0.3333, 1.0, 0.4765], ["N", 0.1667, 0.1667, 0.4765], ["N", 0.3333, 0.5, 0.4765], ["N", 0.5, 0.8333, 0.4765], ["N", 0.5, 0.3333, 0.4765], ["N", 0.6667, 0.6667, 0.4765], ["N", 0.8333, 1.0, 0.4765], ["N", 0.6667, 0.1667, 0.4765], ["N", 0.8333, 0.5, 0.4765], ["N", 0.0, 0.8333, 0.4765], ["N", 1.0, 0.3333, 0.4765], ["Ga", 0.1667, 0.6667, 0.4346], ["Ga", 0.3333, 1.0, 0.4346], ["Ga", 0.1667, 0.1667, 0.4346], ["Ga", 0.3333, 0.5, 0.4346], ["Ga", 0.5, 0.8333, 0.4346], ["Ga", 0.5, 0.3333, 0.4346], ["Ga", 0.6667, 0.6667, 0.4346], ["Ga", 0.8333, 1.0, 0.4346], ["Ga", 0.6667, 0.1667, 0.4346], ["Ga", 0.8333, 0.5, 0.4346], ["Ga", 0.0, 0.8333, 0.4346], ["Ga", 1.0, 0.3333, 0.4346], ["N", 0.0, 0.5, 0.4208], ["N", 0.1667, 0.8333, 0.4208], ["N", 0.0, 0.0, 0.4208], ["N", 0.1667, 0.3333, 0.4208], ["N", 0.3333, 0.6667, 0.4208], ["N", 0.3333, 0.1667, 0.4208], ["N", 0.5, 0.5, 0.4208], ["N", 0.6667, 0.8333, 0.4208], ["N", 0.5, 0.0, 0.4208], ["N", 0.6667, 0.3333, 0.4208], ["N", 0.8333, 0.6667, 0.4208], ["N", 0.8333, 0.1667, 0.4208], ["Ga", 0.0, 0.5, 0.3789], ["Ga", 0.1667, 0.8333, 0.3789], ["Ga", 0.0, 0.0, 0.3789], ["Ga", 0.1667, 0.3333, 0.3789], ["Ga", 0.3333, 0.6667, 0.3789], ["Ga", 0.3333, 0.1667, 0.3789], ["Ga", 0.5, 0.5, 0.3789], ["Ga", 0.6667, 0.8333, 0.3789], ["Ga", 0.5, 0.0, 0.3789], ["Ga", 0.6667, 0.3333, 0.3789], ["Ga", 0.8333, 0.6667, 0.3789], ["Ga", 0.8333, 0.1667, 0.3789], ["N", 0.1667, 0.6667, 0.3652], ["N", 0.3333, 1.0, 0.3652], ["N", 0.1667, 0.1667, 0.3652], ["N", 0.3333, 0.5, 0.3652], ["N", 0.5, 0.8333, 0.3652], ["N", 0.5, 0.3333, 0.3652], ["N", 0.6667, 0.6667, 0.3652], ["N", 0.8333, 1.0, 0.3652], ["N", 0.6667, 0.1667, 0.3652], ["N", 0.8333, 0.5, 0.3652], ["N", 0.0, 0.8333, 0.3652], ["N", 1.0, 0.3333, 0.3652], ["H", 0.3333, 1.0, 0.3433], ["H", 0.1667, 0.1667, 0.3433], ["H", 0.3333, 0.5, 0.3433], ["H", 0.5, 0.8333, 0.3433], ["H", 0.6667, 0.6667, 0.3433], ["H", 0.6667, 0.1667, 0.3433], ["H", 0.8333, 0.5, 0.3433], ["H", 0.0, 0.8333, 0.3433], ["H", 1.0, 0.3333, 0.3433], ["Ga", 0.9979, 0.4946, 0.0064], ["Ga", 0.1658, 0.8259, 0.9985], ["Ga", 0.003, 0.9966, 0.9988], ["Ga", 0.1661, 0.3305, 0.9988], ["Ga", 0.3334, 0.6598, 0.0002], ["Ga", 0.329, 0.1651, 0.0009], ["Ga", 0.5014, 0.4933, 0.9984], ["Ga", 0.6639, 0.8274, 0.9994], ["Ga", 0.4895, 0.9914, 0.0001], ["Ga", 0.6617, 0.327, 0.0], ["Ga", 0.8323, 0.6676, 0.0014], ["Ga", 0.8263, 0.1588, 0.9998], ["N", 0.1658, 0.6597, 0.0142], ["N", 0.3272, 0.9953, 0.0136], ["N", 0.1622, 0.1651, 0.0143], ["N", 0.3336, 0.4926, 0.0138], ["N", 0.4979, 0.8314, 0.0136], ["N", 0.4995, 0.3296, 0.0149], ["N", 0.664, 0.6617, 0.0144], ["N", 0.8333, 0.995, 0.0122], ["N", 0.6591, 0.1592, 0.0137], ["N", 0.8304, 0.4954, 0.0136], ["N", 0.0027, 0.8299, 0.0136], ["N", 0.9939, 0.3254, 0.0135], ["Ga", 0.1682, 0.6675, 0.0563], ["Ga", 0.3327, 0.9997, 0.0555], ["Ga", 0.1661, 0.1666, 0.0556], ["Ga", 0.3339, 0.4985, 0.0552], ["Ga", 0.5003, 0.8335, 0.0555], ["Ga", 0.4998, 0.3336, 0.0559], ["Ga", 0.6652, 0.6656, 0.0557], ["Ga", 0.8336, 0.9988, 0.0549], ["Ga", 0.6653, 0.1657, 0.0556], ["Ga", 0.8315, 0.4994, 0.0563], ["Ga", 0.0012, 0.8337, 0.0554], ["Ga", 0.9997, 0.3307, 0.0561], ["N", 0.0, 0.5, 0.0694], ["N", 0.1667, 0.8333, 0.0694], ["N", 0.0, 0.0, 0.0694], ["N", 0.1667, 0.3333, 0.0694], ["N", 0.3333, 0.6667, 0.0694], ["N", 0.3333, 0.1667, 0.0694], ["N", 0.5, 0.5, 0.0694], ["N", 0.6667, 0.8333, 0.0694], ["N", 0.5, 0.0, 0.0694], ["N", 0.6667, 0.3333, 0.0694], ["N", 0.8333, 0.6667, 0.0694], ["N", 0.8333, 0.1667, 0.0694], ["Ga", 0.0, 0.5, 0.1114], ["Ga", 0.1667, 0.8333, 0.1114], ["Ga", 0.0, 0.0, 0.1114], ["Ga", 0.1667, 0.3333, 0.1114], ["Ga", 0.3333, 0.6667, 0.1114], ["Ga", 0.3333, 0.1667, 0.1114], ["Ga", 0.5, 0.5, 0.1114], ["Ga", 0.6667, 0.8333, 0.1114], ["Ga", 0.5, 0.0, 0.1114], ["Ga", 0.6667, 0.3333, 0.1114], ["Ga", 0.8333, 0.6667, 0.1114], ["Ga", 0.8333, 0.1667, 0.1114], ["N", 0.1667, 0.6667, 0.1251], ["N", 0.3333, 1.0, 0.1251], ["N", 0.1667, 0.1667, 0.1251], ["N", 0.3333, 0.5, 0.1251], ["N", 0.5, 0.8333, 0.1251], ["N", 0.5, 0.3333, 0.1251], ["N", 0.6667, 0.6667, 0.1251], ["N", 0.8333, 1.0, 0.1251], ["N", 0.6667, 0.1667, 0.1251], ["N", 0.8333, 0.5, 0.1251], ["N", 0.0, 0.8333, 0.1251], ["N", 1.0, 0.3333, 0.1251], ["Ga", 0.1667, 0.6667, 0.1671], ["Ga", 0.3333, 1.0, 0.1671], ["Ga", 0.1667, 0.1667, 0.1671], ["Ga", 0.3333, 0.5, 0.1671], ["Ga", 0.5, 0.8333, 0.1671], ["Ga", 0.5, 0.3333, 0.1671], ["Ga", 0.6667, 0.6667, 0.1671], ["Ga", 0.8333, 1.0, 0.1671], ["Ga", 0.6667, 0.1667, 0.1671], ["Ga", 0.8333, 0.5, 0.1671], ["Ga", 0.0, 0.8333, 0.1671], ["Ga", 1.0, 0.3333, 0.1671], ["N", 0.0, 0.5, 0.1808], ["N", 0.1667, 0.8333, 0.1808], ["N", 0.0, 0.0, 0.1808], ["N", 0.1667, 0.3333, 0.1808], ["N", 0.3333, 0.6667, 0.1808], ["N", 0.3333, 0.1667, 0.1808], ["N", 0.5, 0.5, 0.1808], ["N", 0.6667, 0.8333, 0.1808], ["N", 0.5, 0.0, 0.1808], ["N", 0.6667, 0.3333, 0.1808], ["N", 0.8333, 0.6667, 0.1808], ["N", 0.8333, 0.1667, 0.1808], ["Ga", 0.0, 0.5, 0.2228], ["Ga", 0.1667, 0.8333, 0.2228], ["Ga", 0.0, 0.0, 0.2228], ["Ga", 0.1667, 0.3333, 0.2228], ["Ga", 0.3333, 0.6667, 0.2228], ["Ga", 0.3333, 0.1667, 0.2228], ["Ga", 0.5, 0.5, 0.2228], ["Ga", 0.6667, 0.8333, 0.2228], ["Ga", 0.5, 0.0, 0.2228], ["Ga", 0.6667, 0.3333, 0.2228], ["Ga", 0.8333, 0.6667, 0.2228], ["Ga", 0.8333, 0.1667, 0.2228], ["N", 0.1667, 0.6667, 0.2365], ["N", 0.3333, 1.0, 0.2365], ["N", 0.1667, 0.1667, 0.2365], ["N", 0.3333, 0.5, 0.2365], ["N", 0.5, 0.8333, 0.2365], ["N", 0.5, 0.3333, 0.2365], ["N", 0.6667, 0.6667, 0.2365], ["N", 0.8333, 1.0, 0.2365], ["N", 0.6667, 0.1667, 0.2365], ["N", 0.8333, 0.5, 0.2365], ["N", 0.0, 0.8333, 0.2365], ["N", 1.0, 0.3333, 0.2365], ["H", 0.3333, 1.0, 0.2584], ["H", 0.1667, 0.1667, 0.2584], ["H", 0.3333, 0.5, 0.2584], ["H", 0.5, 0.8333, 0.2584], ["H", 0.6667, 0.6667, 0.2584], ["H", 0.6667, 0.1667, 0.2584], ["H", 0.8333, 0.5, 0.2584], ["H", 0.0, 0.8333, 0.2584], ["H", 1.0, 0.3333, 0.2584], ["O", 0.5967, 0.0331, 0.6929], ["O", 0.6178, 0.671, 0.748], ["O", 0.1201, 0.2992, 0.6394], ["Ti", 0.4454, 0.6122, 0.7333], ["N", 0.5946, 0.6349, 0.8498], ["N", 0.525, 0.4842, 0.9563], ["Ti", 0.7865, 0.5557, 0.6621], ["Si", 0.1425, 0.3453, 0.9268], ["N", 0.8514, 0.5379, 0.6996], ["Ti", 0.9918, 0.3368, 0.6609], ["Ti", 0.5273, 0.6629, 0.6689], ["N", 0.3523, 0.7969, 0.9093], ["Si", 0.2566, 0.6267, 0.8959], ["Si", 0.6448, 0.1029, 0.7608], ["N", 0.3363, 0.1914, 0.9614], ["O", 0.3155, 0.0642, 0.8166], ["O", 0.7944, 0.8077, 0.8804], ["Si", 0.3119, 0.8798, 0.9365], ["Ti", 0.4293, 0.6523, 0.8326], ["Ti", 0.4973, 0.1993, 0.8024], ["N", 0.3183, 0.428, 0.745], ["O", 0.6094, 0.2013, 0.741], ["O", 0.0591, 0.2965, 0.7365], ["Si", 0.6549, 0.6536, 0.8871], ["O", 0.5596, 0.3479, 0.8513], ["Ti", 0.9437, 0.7443, 0.8163], ["O", 0.913, 0.4973, 0.9343], ["N", 0.4451, 0.6057, 0.6345], ["O", 0.6599, 0.8584, 0.647], ["O", 0.5459, 0.6786, 0.9055], ["O", 0.5297, 0.017, 0.6376], ["Ti", 0.2174, 0.399, 0.7798], ["O", 0.4947, 0.2724, 0.9131], ["Si", 0.9011, 0.1818, 0.7273], ["O", 0.5909, 0.4221, 0.7317], ["O", 0.2624, 0.8551, 0.7724], ["O", 0.8364, 0.8583, 0.8235], ["O", 0.3868, 0.5247, 0.6948], ["O", 0.3616, 0.6465, 0.9626], ["O", 0.0972, 0.911, 0.6866], ["O", 0.3287, 0.6298, 0.8648], ["O", 0.3566, 0.6878, 0.7526], ["O", 0.1598, 0.2215, 0.7909], ["O", 0.2055, 0.7932, 0.9621], ["O", 0.172, 0.223, 0.9158], ["Ti", 0.5193, 0.9282, 0.8841], ["Ti", 0.5417, 0.9485, 0.8238], ["Si", 0.9296, 0.9396, 0.7376], ["N", 0.0426, 0.0178, 0.6409], ["O", 0.6621, 0.6073, 0.6826], ["O", 0.9949, 0.3223, 0.9137], ["Ti", 0.6605, 0.5107, 0.827], ["O", 0.0964, 0.4682, 0.7851], ["Si", 0.1663, 0.1818, 0.6521], ["O", 0.3376, 0.8581, 0.7174], ["N", 0.8973, 0.7195, 0.643], ["O", 0.8051, 0.3623, 0.8873], ["O", 0.6238, 0.0756, 0.9073], ["O", 0.5698, 0.9475, 0.7461], ["O", 0.3181, 0.2283, 0.6383], ["O", 0.5743, 0.793, 0.8034], ["Si", 0.7281, 0.8202, 0.8497], ["Ti", 0.6359, 0.3612, 0.8859], ["O", 0.4676, 0.9903, 0.9571], ["O", 0.626, 0.3791, 0.7989], ["Ti", 0.5025, 0.6453, 0.9443], ["O", 0.5171, 0.7747, 0.7017], ["N", 0.6979, 0.5405, 0.9021], ["O", 0.8275, 0.5915, 0.8416], ["O", 0.8851, 0.0339, 0.7165], ["Si", 0.4967, 0.2543, 0.7384], ["O", 0.1361, 0.3438, 0.9613], ["Ti", 0.2131, 0.3719, 0.7095], ["O", 0.6848, 0.4114, 0.6391], ["Ti", 0.2037, 0.0698, 0.7077], ["N", 0.108, 0.0308, 0.7423], ["N", 0.6431, 0.3198, 0.9583], ["O", 0.079, 0.9062, 0.7956], ["Ti", 0.7282, 0.5965, 0.72], ["N", 0.1734, 0.21, 0.6883], ["O", 0.8398, 0.6705, 0.9623], ["Si", 0.4863, 0.316, 0.9469], ["O", 0.393, 0.1712, 0.7117], ["O", 0.8496, 0.9297, 0.7674], ["O", 0.8835, 0.4296, 0.7509], ["O", 0.8091, 0.1592, 0.7556], ["O", 0.3465, 0.5072, 0.8088], ["Ti", 0.2333, 0.8727, 0.8126], ["O", 0.7457, 0.6437, 0.7943], ["Ti", 0.6623, 0.0226, 0.6581], ["Ti", 0.6394, 0.1437, 0.9431], ["O", 0.1063, 0.6314, 0.7409], ["O", 0.0896, 0.5699, 0.8912], ["O", 0.2565, 0.9754, 0.9212], ["O", 0.7755, 0.1419, 0.9613], ["O", 0.9791, 0.4628, 0.641], ["O", 0.1079, 0.4573, 0.6907], ["Ti", 0.7089, 0.7778, 0.7839], ["O", 0.1768, 0.8574, 0.639], ["O", 0.6452, 0.792, 0.9611], ["O", 0.0467, 0.9997, 0.9609], ["O", 0.8676, 0.78, 0.7262], ["N", 0.593, 0.0938, 0.7953], ["Ti", 0.764, 0.5245, 0.9403], ["O", 0.8706, 0.2657, 0.7004], ["O", 0.8294, 0.1738, 0.6427], ["N", 0.6293, 0.8986, 0.8548], ["O", 0.2616, 0.5016, 0.9147], ["O", 0.0982, 0.7838, 0.8384], ["N", 0.3965, 0.1957, 0.7689], ["Si", 0.5041, 0.9062, 0.7142], ["Ti", 0.187, 0.086, 0.9362], ["Si", 0.2678, 0.766, 0.7465], ["O", 0.3616, 0.7989, 0.8203], ["Si", 0.0142, 0.5382, 0.771], ["O", 0.4807, 0.0116, 0.8551], ["Ti", 0.2002, 0.0868, 0.78], ["Si", 0.951, 0.4382, 0.9055], ["O", 0.9845, 0.633, 0.7915], ["Ti", 0.9531, 0.4653, 0.7147], ["Si", 0.0518, 0.8744, 0.653]]}, "structure_after_r2scan": {"lattice_angstrom": [[9.567, 5.524, 0.0], [-9.567, 5.524, 0.0], [0.0, 0.0, 46.635]], "sites_fractional": [["Ga", 0.0003, 0.502, 0.6005], ["Ga", 0.1722, 0.8364, 0.6005], ["Ga", 0.0029, 0.0013, 0.6009], ["Ga", 0.1611, 0.3294, 0.5982], ["Ga", 0.3457, 0.659, 0.6031], ["Ga", 0.3329, 0.1745, 0.6013], ["Ga", 0.4913, 0.5068, 0.6032], ["Ga", 0.6645, 0.8341, 0.605], ["Ga", 0.5002, 0.004, 0.5995], ["Ga", 0.6684, 0.3445, 0.6013], ["Ga", 0.8435, 0.6771, 0.6021], ["Ga", 0.8308, 0.1677, 0.6004], ["N", 0.1756, 0.6661, 0.5899], ["N", 0.3362, 0.008, 0.5877], ["N", 0.1644, 0.167, 0.5857], ["N", 0.3248, 0.4917, 0.5852], ["N", 0.501, 0.834, 0.5884], ["N", 0.5004, 0.3427, 0.5885], ["N", 0.6689, 0.6703, 0.59], ["N", 0.8309, 0.9992, 0.5891], ["N", 0.6681, 0.1754, 0.5877], ["N", 0.8384, 0.5078, 0.5873], ["N", 0.0053, 0.8375, 0.586], ["N", 0.996, 0.3333, 0.587], ["Ga", 0.1687, 0.6665, 0.5468], ["Ga", 0.3335, 0.0015, 0.5459], ["Ga", 0.1664, 0.1663, 0.545], ["Ga", 0.3327, 0.499, 0.5447], ["Ga", 0.5004, 0.8327, 0.5464], ["Ga", 0.4997, 0.3351, 0.5465], ["Ga", 0.6672, 0.6675, 0.5472], ["Ga", 0.8326, 0.9989, 0.5466], ["Ga", 0.6672, 0.1686, 0.5459], ["Ga", 0.8339, 0.5015, 0.5459], ["Ga", 0.0002, 0.8337, 0.5454], ["Ga", 0.9995, 0.3333, 0.5453], ["N", 0.0, 0.5, 0.5322], ["N", 0.1667, 0.8333, 0.5322], ["N", 0.0, 0.0, 0.5322], ["N", 0.1667, 0.3333, 0.5322], ["N", 0.3333, 0.6667, 0.5322], ["N", 0.3333, 0.1667, 0.5322], ["N", 0.5, 0.5, 0.5322], ["N", 0.6667, 0.8333, 0.5322], ["N", 0.5, 0.0, 0.5322], ["N", 0.6667, 0.3333, 0.5322], ["N", 0.8333, 0.6667, 0.5322], ["N", 0.8333, 0.1667, 0.5322], ["Ga", 0.0, 0.5, 0.4903], ["Ga", 0.1667, 0.8333, 0.4903], ["Ga", 0.0, 0.0, 0.4903], ["Ga", 0.1667, 0.3333, 0.4903], ["Ga", 0.3333, 0.6667, 0.4903], ["Ga", 0.3333, 0.1667, 0.4903], ["Ga", 0.5, 0.5, 0.4903], ["Ga", 0.6667, 0.8333, 0.4903], ["Ga", 0.5, 0.0, 0.4903], ["Ga", 0.6667, 0.3333, 0.4903], ["Ga", 0.8333, 0.6667, 0.4903], ["Ga", 0.8333, 0.1667, 0.4903], ["N", 0.1667, 0.6667, 0.4765], ["N", 0.3333, 1.0, 0.4765], ["N", 0.1667, 0.1667, 0.4765], ["N", 0.3333, 0.5, 0.4765], ["N", 0.5, 0.8333, 0.4765], ["N", 0.5, 0.3333, 0.4765], ["N", 0.6667, 0.6667, 0.4765], ["N", 0.8333, 1.0, 0.4765], ["N", 0.6667, 0.1667, 0.4765], ["N", 0.8333, 0.5, 0.4765], ["N", 0.0, 0.8333, 0.4765], ["N", 1.0, 0.3333, 0.4765], ["Ga", 0.1667, 0.6667, 0.4346], ["Ga", 0.3333, 1.0, 0.4346], ["Ga", 0.1667, 0.1667, 0.4346], ["Ga", 0.3333, 0.5, 0.4346], ["Ga", 0.5, 0.8333, 0.4346], ["Ga", 0.5, 0.3333, 0.4346], ["Ga", 0.6667, 0.6667, 0.4346], ["Ga", 0.8333, 1.0, 0.4346], ["Ga", 0.6667, 0.1667, 0.4346], ["Ga", 0.8333, 0.5, 0.4346], ["Ga", 0.0, 0.8333, 0.4346], ["Ga", 1.0, 0.3333, 0.4346], ["N", 0.0, 0.5, 0.4208], ["N", 0.1667, 0.8333, 0.4208], ["N", 0.0, 0.0, 0.4208], ["N", 0.1667, 0.3333, 0.4208], ["N", 0.3333, 0.6667, 0.4208], ["N", 0.3333, 0.1667, 0.4208], ["N", 0.5, 0.5, 0.4208], ["N", 0.6667, 0.8333, 0.4208], ["N", 0.5, 0.0, 0.4208], ["N", 0.6667, 0.3333, 0.4208], ["N", 0.8333, 0.6667, 0.4208], ["N", 0.8333, 0.1667, 0.4208], ["Ga", 0.0, 0.5, 0.3789], ["Ga", 0.1667, 0.8333, 0.3789], ["Ga", 0.0, 0.0, 0.3789], ["Ga", 0.1667, 0.3333, 0.3789], ["Ga", 0.3333, 0.6667, 0.3789], ["Ga", 0.3333, 0.1667, 0.3789], ["Ga", 0.5, 0.5, 0.3789], ["Ga", 0.6667, 0.8333, 0.3789], ["Ga", 0.5, 0.0, 0.3789], ["Ga", 0.6667, 0.3333, 0.3789], ["Ga", 0.8333, 0.6667, 0.3789], ["Ga", 0.8333, 0.1667, 0.3789], ["N", 0.1667, 0.6667, 0.3652], ["N", 0.3333, 1.0, 0.3652], ["N", 0.1667, 0.1667, 0.3652], ["N", 0.3333, 0.5, 0.3652], ["N", 0.5, 0.8333, 0.3652], ["N", 0.5, 0.3333, 0.3652], ["N", 0.6667, 0.6667, 0.3652], ["N", 0.8333, 1.0, 0.3652], ["N", 0.6667, 0.1667, 0.3652], ["N", 0.8333, 0.5, 0.3652], ["N", 0.0, 0.8333, 0.3652], ["N", 1.0, 0.3333, 0.3652], ["H", 0.3333, 1.0, 0.3433], ["H", 0.1667, 0.1667, 0.3433], ["H", 0.3333, 0.5, 0.3433], ["H", 0.5, 0.8333, 0.3433], ["H", 0.6667, 0.6667, 0.3433], ["H", 0.6667, 0.1667, 0.3433], ["H", 0.8333, 0.5, 0.3433], ["H", 0.0, 0.8333, 0.3433], ["H", 1.0, 0.3333, 0.3433], ["Ga", 1.0, 0.4978, 0.0047], ["Ga", 0.1691, 0.8299, 0.9991], ["Ga", 0.0066, 0.9997, 0.9986], ["Ga", 0.1692, 0.3335, 0.9997], ["Ga", 0.3354, 0.6624, 0.0005], ["Ga", 0.3322, 0.1693, 0.0012], ["Ga", 0.5036, 0.4975, 0.9987], ["Ga", 0.6657, 0.8301, 0.9997], ["Ga", 0.4926, 0.9957, 0.0], ["Ga", 0.6644, 0.3304, 1.0], ["Ga", 0.8345, 0.6715, 0.0025], ["Ga", 0.8289, 0.162, 0.0004], ["N", 0.1675, 0.6618, 0.0142], ["N", 0.3305, 0.9992, 0.0139], ["N", 0.1647, 0.1674, 0.0145], ["N", 0.3361, 0.496, 0.0142], ["N", 0.5001, 0.8349, 0.0137], ["N", 0.5026, 0.3338, 0.015], ["N", 0.6657, 0.6652, 0.0148], ["N", 0.8362, 0.9976, 0.0123], ["N", 0.6616, 0.1624, 0.0139], ["N", 0.8332, 0.4987, 0.0136], ["N", 0.0058, 0.8337, 0.014], ["N", 0.9964, 0.3292, 0.0135], ["Ga", 0.168, 0.6673, 0.0561], ["Ga", 0.3332, 0.0002, 0.0555], ["Ga", 0.1663, 0.1668, 0.0556], ["Ga", 0.3342, 0.4991, 0.0554], ["Ga", 0.5005, 0.834, 0.0554], ["Ga", 0.5002, 0.3341, 0.0559], ["Ga", 0.6652, 0.6659, 0.0559], ["Ga", 0.834, 0.9991, 0.0548], ["Ga", 0.6652, 0.1659, 0.0556], ["Ga", 0.8321, 0.4995, 0.0561], ["Ga", 0.0017, 0.8345, 0.0556], ["Ga", 0.9999, 0.3318, 0.0559], ["N", 0.0, 0.5, 0.0694], ["N", 0.1667, 0.8333, 0.0694], ["N", 0.0, 0.0, 0.0694], ["N", 0.1667, 0.3333, 0.0694], ["N", 0.3333, 0.6667, 0.0694], ["N", 0.3333, 0.1667, 0.0694], ["N", 0.5, 0.5, 0.0694], ["N", 0.6667, 0.8333, 0.0694], ["N", 0.5, 0.0, 0.0694], ["N", 0.6667, 0.3333, 0.0694], ["N", 0.8333, 0.6667, 0.0694], ["N", 0.8333, 0.1667, 0.0694], ["Ga", 0.0, 0.5, 0.1114], ["Ga", 0.1667, 0.8333, 0.1114], ["Ga", 0.0, 0.0, 0.1114], ["Ga", 0.1667, 0.3333, 0.1114], ["Ga", 0.3333, 0.6667, 0.1114], ["Ga", 0.3333, 0.1667, 0.1114], ["Ga", 0.5, 0.5, 0.1114], ["Ga", 0.6667, 0.8333, 0.1114], ["Ga", 0.5, 0.0, 0.1114], ["Ga", 0.6667, 0.3333, 0.1114], ["Ga", 0.8333, 0.6667, 0.1114], ["Ga", 0.8333, 0.1667, 0.1114], ["N", 0.1667, 0.6667, 0.1251], ["N", 0.3333, 1.0, 0.1251], ["N", 0.1667, 0.1667, 0.1251], ["N", 0.3333, 0.5, 0.1251], ["N", 0.5, 0.8333, 0.1251], ["N", 0.5, 0.3333, 0.1251], ["N", 0.6667, 0.6667, 0.1251], ["N", 0.8333, 1.0, 0.1251], ["N", 0.6667, 0.1667, 0.1251], ["N", 0.8333, 0.5, 0.1251], ["N", 0.0, 0.8333, 0.1251], ["N", 1.0, 0.3333, 0.1251], ["Ga", 0.1667, 0.6667, 0.1671], ["Ga", 0.3333, 1.0, 0.1671], ["Ga", 0.1667, 0.1667, 0.1671], ["Ga", 0.3333, 0.5, 0.1671], ["Ga", 0.5, 0.8333, 0.1671], ["Ga", 0.5, 0.3333, 0.1671], ["Ga", 0.6667, 0.6667, 0.1671], ["Ga", 0.8333, 1.0, 0.1671], ["Ga", 0.6667, 0.1667, 0.1671], ["Ga", 0.8333, 0.5, 0.1671], ["Ga", 0.0, 0.8333, 0.1671], ["Ga", 1.0, 0.3333, 0.1671], ["N", 0.0, 0.5, 0.1808], ["N", 0.1667, 0.8333, 0.1808], ["N", 0.0, 0.0, 0.1808], ["N", 0.1667, 0.3333, 0.1808], ["N", 0.3333, 0.6667, 0.1808], ["N", 0.3333, 0.1667, 0.1808], ["N", 0.5, 0.5, 0.1808], ["N", 0.6667, 0.8333, 0.1808], ["N", 0.5, 0.0, 0.1808], ["N", 0.6667, 0.3333, 0.1808], ["N", 0.8333, 0.6667, 0.1808], ["N", 0.8333, 0.1667, 0.1808], ["Ga", 0.0, 0.5, 0.2228], ["Ga", 0.1667, 0.8333, 0.2228], ["Ga", 0.0, 0.0, 0.2228], ["Ga", 0.1667, 0.3333, 0.2228], ["Ga", 0.3333, 0.6667, 0.2228], ["Ga", 0.3333, 0.1667, 0.2228], ["Ga", 0.5, 0.5, 0.2228], ["Ga", 0.6667, 0.8333, 0.2228], ["Ga", 0.5, 0.0, 0.2228], ["Ga", 0.6667, 0.3333, 0.2228], ["Ga", 0.8333, 0.6667, 0.2228], ["Ga", 0.8333, 0.1667, 0.2228], ["N", 0.1667, 0.6667, 0.2365], ["N", 0.3333, 1.0, 0.2365], ["N", 0.1667, 0.1667, 0.2365], ["N", 0.3333, 0.5, 0.2365], ["N", 0.5, 0.8333, 0.2365], ["N", 0.5, 0.3333, 0.2365], ["N", 0.6667, 0.6667, 0.2365], ["N", 0.8333, 1.0, 0.2365], ["N", 0.6667, 0.1667, 0.2365], ["N", 0.8333, 0.5, 0.2365], ["N", 0.0, 0.8333, 0.2365], ["N", 1.0, 0.3333, 0.2365], ["H", 0.3333, 1.0, 0.2584], ["H", 0.1667, 0.1667, 0.2584], ["H", 0.3333, 0.5, 0.2584], ["H", 0.5, 0.8333, 0.2584], ["H", 0.6667, 0.6667, 0.2584], ["H", 0.6667, 0.1667, 0.2584], ["H", 0.8333, 0.5, 0.2584], ["H", 0.0, 0.8333, 0.2584], ["H", 1.0, 0.3333, 0.2584], ["O", 0.5939, 0.0282, 0.6938], ["O", 0.6038, 0.6417, 0.7463], ["O", 0.1182, 0.2932, 0.6393], ["Ti", 0.4318, 0.5963, 0.7329], ["N", 0.5947, 0.637, 0.85], ["N", 0.53, 0.4936, 0.957], ["Ti", 0.7758, 0.5468, 0.6611], ["Si", 0.1513, 0.3487, 0.9278], ["N", 0.8394, 0.5265, 0.6978], ["Ti", 0.9865, 0.3311, 0.6596], ["Ti", 0.5168, 0.6522, 0.6691], ["N", 0.3592, 0.794, 0.913], ["Si", 0.2611, 0.6299, 0.8978], ["Si", 0.6383, 0.0815, 0.7629], ["N", 0.3436, 0.1995, 0.962], ["O", 0.3547, 0.0413, 0.8185], ["O", 0.7992, 0.8215, 0.8767], ["Si", 0.3207, 0.8874, 0.9377], ["Ti", 0.4259, 0.657, 0.8323], ["Ti", 0.4853, 0.1753, 0.7932], ["N", 0.3012, 0.4154, 0.745], ["O", 0.5701, 0.179, 0.7521], ["O", 0.0399, 0.2786, 0.7326], ["Si", 0.6624, 0.6722, 0.8869], ["O", 0.5618, 0.3698, 0.8565], ["Ti", 0.9361, 0.7366, 0.8153], ["O", 0.9272, 0.5094, 0.9399], ["N", 0.4382, 0.6009, 0.6343], ["O", 0.6541, 0.855, 0.6464], ["O", 0.562, 0.715, 0.9047], ["O", 0.529, 0.0168, 0.6381], ["Ti", 0.2092, 0.3979, 0.7811], ["O", 0.5, 0.2833, 0.9142], ["Si", 0.8825, 0.1701, 0.7228], ["O", 0.573, 0.3959, 0.7281], ["O", 0.2559, 0.8476, 0.7701], ["O", 0.8283, 0.8484, 0.8196], ["O", 0.3756, 0.5147, 0.6945], ["O", 0.3683, 0.65, 0.9632], ["O", 0.085, 0.896, 0.6863], ["O", 0.3336, 0.6407, 0.8665], ["O", 0.3471, 0.676, 0.7523], ["O", 0.1265, 0.2157, 0.7898], ["O", 0.2137, 0.8013, 0.9631], ["O", 0.1783, 0.2265, 0.9159], ["Ti", 0.5302, 0.9033, 0.8887], ["Ti", 0.5192, 0.9598, 0.8295], ["Si", 0.9006, 0.9239, 0.7333], ["N", 0.0418, 0.0121, 0.6405], ["O", 0.6474, 0.5922, 0.6813], ["O", 0.0017, 0.3283, 0.9166], ["Ti", 0.6477, 0.5045, 0.8277], ["O", 0.0856, 0.4646, 0.783], ["Si", 0.1654, 0.1758, 0.6519], ["O", 0.3319, 0.8437, 0.7156], ["N", 0.8893, 0.7128, 0.6424], ["O", 0.8062, 0.3691, 0.8946], ["O", 0.6421, 0.0556, 0.9098], ["O", 0.5597, 0.9328, 0.7461], ["O", 0.3172, 0.224, 0.6382], ["O", 0.5585, 0.7616, 0.8007], ["Si", 0.7236, 0.8194, 0.8462], ["Ti", 0.644, 0.3821, 0.8888], ["O", 0.4765, 0.0009, 0.9576], ["O", 0.5833, 0.3509, 0.8029], ["Ti", 0.508, 0.6545, 0.9438], ["O", 0.5157, 0.7668, 0.7015], ["N", 0.7063, 0.5635, 0.9045], ["O", 0.8211, 0.5874, 0.8405], ["O", 0.8571, 0.0183, 0.7121], ["Si", 0.4687, 0.2325, 0.7365], ["O", 0.1494, 0.3501, 0.9621], ["Ti", 0.2004, 0.3587, 0.7091], ["O", 0.6796, 0.3982, 0.639], ["Ti", 0.1931, 0.0521, 0.7071], ["N", 0.0779, 0.0179, 0.7387], ["N", 0.6497, 0.3281, 0.9586], ["O", 0.0842, 0.9152, 0.7961], ["Ti", 0.7091, 0.5774, 0.7188], ["N", 0.1718, 0.1981, 0.6882], ["O", 0.8415, 0.6824, 0.9635], ["Si", 0.4939, 0.3262, 0.9479], ["O", 0.3866, 0.1384, 0.709], ["O", 0.8248, 0.9149, 0.7635], ["O", 0.8724, 0.4256, 0.7487], ["O", 0.7949, 0.1546, 0.7512], ["O", 0.333, 0.5013, 0.8105], ["Ti", 0.228, 0.8604, 0.81], ["O", 0.7318, 0.6232, 0.793], ["Ti", 0.6604, 0.0191, 0.6585], ["Ti", 0.6499, 0.15, 0.9422], ["O", 0.098, 0.625, 0.7388], ["O", 0.0937, 0.5758, 0.8948], ["O", 0.2682, 0.983, 0.9217], ["O", 0.7823, 0.1519, 0.962], ["O", 0.9762, 0.4598, 0.6402], ["O", 0.1012, 0.4486, 0.6896], ["Ti", 0.6957, 0.7582, 0.782], ["O", 0.1699, 0.8472, 0.6389], ["O", 0.6493, 0.7977, 0.9613], ["O", 0.0562, 0.0045, 0.9611], ["O", 0.8456, 0.7652, 0.7224], ["N", 0.6044, 0.0823, 0.7977], ["Ti", 0.7734, 0.5377, 0.9419], ["O", 0.857, 0.2584, 0.6964], ["O", 0.8276, 0.1655, 0.6416], ["N", 0.617, 0.8886, 0.851], ["O", 0.2715, 0.504, 0.915], ["O", 0.089, 0.7722, 0.8363], ["N", 0.3532, 0.1805, 0.7652], ["Si", 0.4997, 0.8961, 0.7138], ["Ti", 0.1967, 0.0923, 0.9366], ["Si", 0.2604, 0.7545, 0.7449], ["O", 0.3553, 0.7928, 0.8201], ["Si", 0.0037, 0.534, 0.7686], ["O", 0.4727, 0.9937, 0.8654], ["Ti", 0.1623, 0.0814, 0.7757], ["Si", 0.9585, 0.4463, 0.9107], ["O", 0.9769, 0.6341, 0.7884], ["Ti", 0.9446, 0.4589, 0.7127], ["Si", 0.0442, 0.8646, 0.6524]]}, "definitions": "The barrier for holes is the channel's valence edge less the insulator's, and that for electrons is the insulator's conduction edge less the channel's. By our own rule, the glass's valence edge passes over one filled level for every 20 anions, which in oxides usually puts it 0.2 to 0.7 eV under the highest, and with nitrogen can put it further. Its conduction edge passes over up to as many empty levels that are spread over fewer than ten atoms.", "run_times": ["r²SCAN and HSE06 on the channel's crystal (4 atoms): 11 s on 16 vCPUs (Intel Xeon).", "melt, quench and vibrations of the glass with PET-MAD, 6 runs (113 atoms): 1,363 to 2,914 s each on 4 vCPUs (AMD EPYC, Intel Xeon).", "r²SCAN relaxation of the glass in the DFT code, 6 runs (113 atoms): 298 to 844 s each on 16 vCPUs (Intel Xeon).", "levels of the glass in the DFT code, once with HSE06 and twice with dielectric-dependent PBE0, 6 runs (113 atoms): 553 to 2,884 s each on 16 vCPUs (AMD EPYC, Intel Xeon).", "melt and quench of the insulator on the channel with PET-MAD, 10 runs (289 atoms): 1,116 to 4,372 s each on 16 vCPUs (AMD EPYC).", "r²SCAN relaxation of the stack in the DFT code, 10 runs (379 atoms): 285 to 872 s each on 16 vCPUs (AMD EPYC, Intel Xeon)."]}